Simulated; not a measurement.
{"formula": "Sc6AuC4", "space_group": "Cmcm", "property": "electric field gradients and quadrupole couplings", "method": {"name": "r²SCAN", "program": "dft", "known_error": "These runs use's own PAW data, which differ from the ground state's."}, "notes": ["The gradients are for atoms at rest. Vzz is the tensor's principal value of largest size. A coupling is the size of eQVzz/h, for the isotope's tabulated quadrupole moment Q (Stone, IAEA, INDC(NDS)-0833, 2021). A site's number counts its element's sites in the structure's order.", "Spin–orbit coupling is left out, which can move the gradients at and beside Au. In our tests it moved some heavy elements' by next to nothing, and Bi's in Bi₂Se₃ by over half."], "caution": "Some of these results are doubtful; see the notes after them.", "values": {"sites": {"Sc1": {"Vzz_1e21_V_per_m2": 3.27, "asymmetry": 0.12, "isotope": "45Sc", "quadrupole_coupling_size_MHz": 17.4, "highest_NQR_line_MHz": 3.73}, "Sc2": {"Vzz_1e21_V_per_m2": -10.0, "asymmetry": 0.55, "isotope": "45Sc", "quadrupole_coupling_size_MHz": 53.2, "highest_NQR_line_MHz": 11.0}, "Sc3": {"Vzz_1e21_V_per_m2": 3.89, "asymmetry": 0.03, "isotope": "45Sc", "quadrupole_coupling_size_MHz": 20.7, "highest_NQR_line_MHz": 4.43}, "Sc4": {"Vzz_1e21_V_per_m2": 4.02, "asymmetry": 0.21, "isotope": "45Sc", "quadrupole_coupling_size_MHz": 21.4, "highest_NQR_line_MHz": 4.56}, "Au": {"Vzz_1e21_V_per_m2": 26.5, "asymmetry": 0.76, "Vzz_axis": "along c", "isotope": "197Au", "quadrupole_coupling_size_MHz": 350, "highest_NQR_line_MHz": 191}, "C1": {"Vzz_1e21_V_per_m2": 1.3, "asymmetry": 0.25}, "C2": {"Vzz_1e21_V_per_m2": -0.91, "asymmetry": 0.79}}}, "structure": {"cell": {"a": 3.438, "b": 11.165, "c": 17.611}, "sites": [["Sc", "4a", 0, 0, 0], ["Sc", "4c", 0, 0.1619, 0.25], ["Sc", "8f", 0, 0.2703, 0.5747], ["Sc", "8f", 0, 0.4701, 0.1437], ["Au", "4c", 0, 0.8567, 0.25], ["C", "8f", 0, 0.0938, 0.1315], ["C", "8f", 0, 0.3626, 0.0408]], "relaxed_in": "r²SCAN", "starting_structure": "a calculated one from the Alexandria database"}, "ground_state": {"method": "r²SCAN", "program": "dft", "energy_above_hull_meV_per_atom": 64, "magnetic_order": "none"}, "notes_on_the_results": {"notes": ["At Au, a coarser mesh of k-points changes the gradient by 6%.", "By Löwdin's projections in the DFT code, Au's d orbitals hold 9.64 electrons, and dxy + dx²−y² − (dxz + dyz)/2 − dz² is −0.02, with z along the axis of Vzz. These counts move charge from anions to cations, so they compare only between sites with like neighbours, and to about 0.03 electron. A positive imbalance makes Vzz more positive, but uneven p orbitals, which aren't counted, often outweigh it.", "The gradient at Au is less sure than the known error says. Those of linear gold(I) were 11 to 38% too small, and those of square-planar gold(III) up to 1.9 mm/s off, most of all where the measured one is near zero.", "At Sc1, Sc2, Sc3, Sc4, C1 and C2, a coarser mesh of k-points may change the gradient by up to a quarter, or by 0.04 × 10²¹ V/m² where it is small."]}, "run_times": {"this_property": ["r²SCAN single point with electric field gradients (22 atoms, 588 k-points): 3.8 min on 4 vCPUs (Intel Xeon).", "r²SCAN single point with electric field gradients on a coarser k-mesh as a check (22 atoms, 300 k-points): 2.3 min on 4 vCPUs (Intel Xeon).", "r²SCAN single point (22 atoms, 300 k-points): 29 s on 16 vCPUs (AMD EPYC).", "Together these used 32 vCPU-minutes."]}}